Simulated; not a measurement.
{"formula": "Zr6CoNi", "space_group": "Amm2", "property": "relaxed structure and formation energy", "method": {"name": "r²SCAN", "program": "dft", "known_error": "On alloys and other crystals with few anions or none in our tests, it missed measured formation enthalpies by 0.05 eV per atom and volumes by 1.5% on average. Its competing phases and elements may have used one too. Put on one zero, their energies agreed within 0.13 meV per atom in nine of ten, but about one magnetic run in fifty ended in another state."}, "notes": ["A learned potential took the relaxation's first steps, and DFT finished it. No distortion of lower symmetry was looked for, except any that an order of spins or orbitals brings, so the crystal may be unstable against one.", "The hull is built from a list of measured and predicted phases of these elements, in the same method. Most of those were relaxed by a learned potential and then loosely by DFT, which in a few left the potential's cell as it was.", "In our tests the cohesive energies of 22 transition metals missed by 0.4 eV per atom on average, and a compound carries its elements' errors in proportion.", "The states at the Fermi level are averaged over about 0.1 eV.", "A label such as Zr1 counts that element's sites, in the structure's order.", "The formation energy is relative to ω-Zr (lower in r²SCAN than its usual form), ferromagnetic fcc Co (lower in r²SCAN than its usual form) and ferromagnetic fcc Ni.", "Our list of phases has no other structure of this formula, so none was compared.", "r²SCAN puts the magnetic metals Cr, Fe and Co too low in energy beside many of their compounds, so one that has been made can seem unstable, most of all where that element is among its competing phases. In our tests, the formation energies of CoSb, Co₂P, Zr₂Co, HfCo₂, FeGe, FeSi and Cr₃Si lay about 0.1 to 0.2 eV per atom above measured ones, but those of Pt's alloys with Cr or Fe (CrPt₃, FePt, FePt₃ and Fe₃Pt) lay about as far below."], "values": {"formation_energy_eV_per_atom": -0.179, "energy_above_hull_meV_per_atom": 14, "cohesive_energy_eV_per_atom": 5.62, "band_gap_eV": 0.0, "states_at_fermi_level_per_eV_per_atom": 0.95, "unenhanced_sommerfeld_coefficient_mJ_per_K2_per_mol_of_atoms": 2.24, "density_g_per_cm3": 6.97, "volume_Å3_per_atom": 19.8, "magnetic_order": "none", "dimensions_of_bonding": 3, "is_polar": true, "nearest_neighbours_Å": {"Zr–Co": 2.58, "Zr–Ni": 2.61}, "neighbours": {"Zr1": "3 Co (2 at 2.61 and 1 at 3.33 Å, the nearest two 76° apart) and 12 Zr at 3.23 to 3.49 Å", "Zr2": "3 Ni (2 at 2.66 and 1 at 3.27 Å, the nearest two 75° apart) and 12 Zr at 3.23 to 3.58 Å", "Zr3": "2 Co at 2.58 Å (77° apart), 11 Zr at 3.05 to 3.54 Å and 1 Ni at 3.18 Å", "Zr4": "2 Ni at 2.61 Å (76° apart), 11 Zr at 3.05 to 3.60 Å and 1 Co at 3.16 Å", "Co": "9 Zr (6 at 2.58 to 2.61 and 3 at 3.16 to 3.33 Å) and 2 Co at 3.23 Å", "Ni": "9 Zr (6 at 2.61 to 2.66 and 3 at 3.18 to 3.27 Å) and 2 Ni at 3.23 Å"}, "lowest_mixture_of_other_formulas": [{"formula": "Zr2Ni", "space_group": "I4/mcm", "share_of_atoms": 0.375, "formation_energy_eV_per_atom": -0.305, "structure_is_from": "the Materials Project"}, {"formula": "Zr", "share_of_atoms": 0.375}, {"formula": "ZrCo", "space_group": "Pm-3m", "share_of_atoms": 0.25, "formation_energy_eV_per_atom": -0.318, "structure_is_from": "the Materials Project"}], "energy_above_that_mixture_meV_per_atom": 14}, "structure": {"cell": {"a": 9.123, "b": 3.227, "c": 10.765}, "sites": [["Zr", "2a", 0, 0, 0], ["Zr", "2b", 0.5, 0, 0.1657], ["Zr", "4c", 0.1939, 0, 0.7207], ["Zr", "4c", 0.3024, 0, 0.4531], ["Co", "2a", 0, 0, 0.3097], ["Ni", "2b", 0.5, 0, 0.8618]], "relaxed_in": "r²SCAN", "before_relaxation": {"source": "a calculated one from the Open Quantum Materials Database", "space_group": "Amm2", "cell": {"a": 9.086, "b": 3.248, "c": 10.776}, "sites": [["Zr", "2a", 0, 0, 0], ["Zr", "2b", 0.5, 0, 0.159], ["Zr", "4c", 0.1957, 0, 0.7177], ["Zr", "4c", 0.3004, 0, 0.4497], ["Co", "2a", 0, 0, 0.3075], ["Ni", "2b", 0.5, 0, 0.8567]]}}, "notes_on_the_results": {"notes": ["The relaxed crystal is itself among the listed phases, one from OQMD.", "No lower state came from starting with parallel or opposed spins."]}, "run_times": {"relaxation_and_ground_state": ["The learned potential PET-OMat, first guess at the structure, which DFT may not use (8 atoms): 7 s on 4 vCPUs (AMD EPYC).", "r²SCAN single point, 7 runs (8 atoms): from 21 s (320 k-points, light settings) to 65 s (288 k-points, spin-polarised, light settings) on 4 vCPUs (AMD EPYC), summing to 4.7 min.", "r²SCAN single point, 4 runs (16 atoms, spin-polarised, light settings): from 32 s (144 k-points) to 59 s (162 k-points) on 16 vCPUs (AMD EPYC), summing to 3.1 min.", "r²SCAN relaxation (8 atoms, 288 k-points, 6 steps): 23 s on 16 vCPUs (AMD EPYC).", "r²SCAN single point with band energies (8 atoms, 288 k-points, bands at 238 k-points): 22 s on 16 vCPUs (AMD EPYC).", "Together these used 80 vCPU-minutes."]}}